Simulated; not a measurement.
{"material": "amorphous SiO₂/largely crystalline HfO₂ with an oxide layer of 75% La and 25% Tl", "family": "dipole layers between amorphous silica and largely crystalline hafnia", "design": {"dopant": "Tl", "codopant": "La", "share": 75}, "added_cations_1e14_per_cm2": {"La": 5.44, "Tl": 1.81}, "method": "Learned potentials made this structure. NEP89 quenched the two films, and PET-MAD relaxed them, and then, with every mass set to 25 u, melted the middle of the stack at 5000 K, held it at 3200 K for 4.5 ps, cooled it to 1400 K in 9 ps and then to 100 K, and relaxed it. r²SCAN at 500 eV (PAW, Γ point, dipole correction) then relaxed it for up to 12 steps, towards 0.12 eV/Å. Atoms tagged 0 stayed where the potentials put them, and those tagged 2 moved as one body. The undoped stacks' and crystalline oxides' values were calculated beforehand in the DFT code, with the same PAW files. A threshold shift is the vacuum step of a blank, which is the same stack with a layer of HfO₂, less this stack's.", "check_against_measurements": "This method missed its check: for six elements, differences between mean shifts were 0.32 V off, where 0.25 was allowed and predicting no change gives 0.44. That supports a large change's direction, and not its size. The other quantities are unchecked. No measured shift was compared for Tl.", "limits": "There is no silicon channel, gate metal or fixed charge, and the layer was put at the interface by hand. The potentials have no explicit long-range electrostatics. PET-MAD's energies favour large dipoles more than r²SCAN's do, so it probably exaggerates differences between layers. The slab's free faces can set its gap. The melt's height is fixed by an assumed volume for each oxide, which the added thickness mostly repeats.", "note": "This is one small glass. Its step scatters from glass to glass by 0.6 to 1.2 V, depending on the layer, so only the mean of many is a prediction. A state's shares are as the DFT code divides it among the atoms, and another division would give other shares.", "zero_of_the_shifts": "The blank only adds HfO₂ to HfO₂, which should shift nothing, yet its vacuum step lies 0.26 ± 0.05 V from that of the stack with no layer, for an unknown cause. So the zero of these shifts is unsure by about that much, and those from the blank were mostly more negative than the measured ones.", "threshold_shift_of_all_cells_V": {"mean": -0.825, "standard_error": 0.069, "cells": 127, "mean_from_the_stack_with_no_layer": -0.556}, "r2SCAN": {"vacuum_step_hafnia_less_silica_eV": -0.536, "slab_gap_eV": 3.786, "highest_filled_state_shares": {"Si": 0.01, "O": 0.92, "Hf": 0.03, "La": 0.01, "Tl": 0.04}, "lowest_empty_state_shares": {"Si": 0.05, "O": 0.37, "Hf": 0.01, "La": 0.06, "Tl": 0.51}, "threshold_shift_V": -0.937, "largest_force_left_eV_per_angstrom": 0.081, "dopants": {"La": {"effective_coordination_number": 5.56, "oxygen_bond_angstrom": 2.437, "share_of_its_oxygens_on_Si": 0.39, "share_of_its_oxygens_on_Hf": 0.64}, "Tl": {"effective_coordination_number": 3.04, "oxygen_bond_angstrom": 2.648, "share_of_its_oxygens_on_Si": 0.75, "share_of_its_oxygens_on_Hf": 0.38}}, "Si_O_Si_bridges": 41, "oxygens_on_one_Si": 13, "O_O_bonds": 0}, "structure_from_the_learned_potentials": {"cell_angstrom": [10.5, 10.5, 29.0], "elements": "Si Si O O O O O Si O O Si O O O Si O O O Si O O Si Si O O O O Si O O O O Si O Si O Si O Si O O O O O Si O Si Si Si O O Si Si O O O O O O Si O O O O O Si O Si Si O Si O O O O Hf O Hf Hf Hf O O O O O O Hf Hf Hf O O O Hf Hf Hf O O O O O Hf O O O O Hf Hf O O Hf O Hf O O O Hf Hf O O O Hf Hf O O Hf O Hf Hf O Hf O Hf O O O O O O O O O O O O O La La O O La O O La La La Tl Tl O O O O O", "tags": "000111010100000011001001000110110001111011011111100000000101101100010110222122122112112112122112112122221111222212121212121111222122111111112222111111111111111111", "positions_angstrom": [[7.484, 8.54, 5.996], [7.099, 0.85, 5.985], [1.597, 6.34, 5.654], [8.314, 0.282, 11.431], [7.822, 2.807, 16.435], [8.101, 8.35, 10.352], [4.735, 9.194, 8.663], [1.648, 7.627, 11.004], [6.748, 2.186, 5.118], [0.339, 1.343, 11.249], [2.865, 2.581, 6.121], [6.34, 3.605, 7.229], [8.898, 7.745, 6.043], [1.711, 3.65, 5.684], [1.023, 4.974, 6.295], [5.766, 0.5, 6.884], [7.533, 7.83, 15.188], [5.924, 7.68, 13.088], [5.43, 6.338, 5.76], [4.28, 2.982, 5.481], [8.679, 5.995, 11.352], [6.027, 9.98, 8.135], [9.657, 0.68, 7.815], [9.73, 4.895, 9.253], [5.428, 6.012, 7.375], [2.886, 7.628, 7.611], [1.308, 4.886, 7.897], [5.648, 0.195, 15.11], [1.402, 6.258, 10.143], [9.919, 5.189, 6.104], [6.764, 0.082, 9.443], [7.132, 5.44, 16.329], [6.574, 5.019, 8.011], [10.076, 2.051, 8.609], [5.82, 3.424, 5.688], [1.412, 3.239, 9.91], [8.169, 9.962, 10.078], [2.31, 9.801, 16.413], [8.221, 6.443, 15.715], [6.456, 7.503, 5.33], [3.913, 4.26, 9.652], [0.066, 8.071, 11.383], [7.07, 8.876, 7.544], [9.076, 6.937, 17.054], [8.541, 4.726, 10.308], [7.046, 4.666, 9.601], [7.106, 8.499, 13.75], [2.897, 9.416, 14.903], [8.979, 7.603, 11.489], [3.097, 2.569, 7.72], [2.08, 8.963, 5.524], [1.762, 10.338, 6.355], [2.645, 7.499, 6.006], [8.332, 1.097, 7.004], [2.472, 10.2, 7.799], [7.482, 9.965, 5.184], [10.321, 6.966, 8.054], [2.424, 8.666, 9.981], [4.007, 6.961, 5.316], [0.484, 5.815, 8.951], [1.56, 9.71, 14.033], [2.395, 1.121, 5.6], [9.341, 10.085, 8.952], [9.099, 3.27, 10.864], [0.201, 0.15, 6.684], [9.241, 6.435, 6.933], [7.943, 5.784, 7.624], [10.473, 2.446, 10.169], [3.154, 8.936, 8.532], [8.553, 8.299, 12.919], [2.726, 3.533, 9.011], [5.884, 4.93, 5.032], [5.596, 4.137, 21.952], [5.599, 7.638, 21.945], [8.124, 0.644, 22.146], [0.269, 7.656, 19.824], [8.121, 7.642, 22.143], [4.34, 0.637, 23.529], [5.553, 0.775, 19.83], [9.59, 4.14, 23.541], [2.87, 7.634, 22.136], [9.604, 9.349, 19.556], [6.816, 5.815, 20.314], [0.349, 0.65, 21.948], [1.578, 4.042, 18.323], [9.901, 9.528, 15.871], [4.341, 4.135, 23.534], [8.11, 2.438, 18.418], [2.764, 2.304, 18.477], [5.63, 2.389, 23.909], [4.328, 5.746, 19.677], [0.346, 4.137, 21.958], [9.59, 7.64, 23.53], [5.954, 3.61, 16.298], [7.96, 5.783, 18.499], [3.19, 2.383, 23.964], [1.673, 9.313, 20.276], [9.401, 4.194, 18.164], [0.382, 9.392, 23.892], [1.99, 2.189, 16.493], [1.758, 9.388, 22.425], [0.348, 7.636, 21.947], [2.874, 0.64, 22.138], [3.191, 9.385, 23.95], [1.463, 5.907, 20.296], [0.013, 0.681, 19.826], [5.35, 4.063, 19.864], [6.801, 10.108, 13.984], [8.44, 5.895, 23.962], [9.593, 0.641, 23.532], [5.601, 0.647, 21.95], [1.754, 2.387, 22.438], [4.067, 8.039, 18.569], [5.63, 9.388, 23.896], [6.786, 2.434, 20.327], [7.006, 5.89, 22.434], [0.241, 4.204, 19.814], [8.121, 4.141, 22.155], [4.174, 10.289, 14.445], [3.192, 5.89, 23.96], [5.54, 7.49, 19.819], [7.009, 9.392, 22.433], [9.482, 2.404, 20.007], [6.857, 7.47, 18.347], [0.549, 0.61, 16.376], [4.198, 2.456, 20.039], [4.339, 7.635, 23.524], [1.754, 5.885, 22.437], [8.443, 9.391, 23.961], [2.662, 9.387, 18.441], [0.38, 5.892, 23.908], [7.006, 2.391, 22.44], [1.508, 2.383, 20.255], [9.58, 1.07, 17.77], [6.28, 9.395, 20.279], [6.902, 0.843, 18.385], [1.311, 7.752, 18.052], [5.949, 9.862, 16.41], [6.732, 4.089, 18.372], [1.53, 5.512, 15.876], [8.442, 2.39, 23.968], [5.63, 5.889, 23.901], [0.382, 2.387, 23.911], [2.87, 4.136, 22.152], [3.957, 0.437, 18.616], [10.109, 0.234, 13.044], [4.171, 6.349, 13.568], [10.396, 1.719, 14.839], [4.832, 4.629, 14.974], [2.963, 5.857, 17.751], [5.543, 1.822, 15.228], [2.451, 7.26, 12.31], [7.955, 9.42, 17.425], [0.598, 7.531, 15.432], [10.447, 3.86, 16.031], [6.438, 1.948, 11.481], [3.167, 2.643, 14.323], [9.484, 6.099, 19.788], [9.365, 5.826, 14.773], [4.331, 3.595, 17.698], [3.16, 7.818, 15.065], [1.411, 0.605, 18.388]]}, "structure_after_r2SCAN": {"cell_angstrom": [10.5, 10.5, 29.0], "elements": "Si Si O O O O O Si O O Si O O O Si O O O Si O O Si Si O O O O Si O O O O Si O Si O Si O Si O O O O O Si O Si Si Si O O Si Si O O O O O O Si O O O O O Si O Si Si O Si O O O O Hf O Hf Hf Hf O O O O O O Hf Hf Hf O O O Hf Hf Hf O O O O O Hf O O O O Hf Hf O O Hf O Hf O O O Hf Hf O O O Hf Hf O O Hf O Hf Hf O Hf O Hf O O O O O O O O O O O O O La La O O La O O La La La Tl Tl O O O O O", "tags": "000111010100000011001001000110110001111011011111100000000101101100010110222122122112112112122112112122221111222212121212121111222122111111112222111111111111111111", "positions_angstrom": [[7.484, 8.54, 5.996], [7.099, 0.85, 5.985], [1.597, 6.34, 5.654], [8.384, 0.188, 11.402], [7.957, 2.634, 16.219], [8.117, 8.292, 10.272], [4.735, 9.194, 8.663], [1.674, 7.573, 10.978], [6.748, 2.186, 5.118], [0.392, 1.31, 11.196], [2.865, 2.581, 6.121], [6.34, 3.605, 7.229], [8.898, 7.745, 6.043], [1.711, 3.65, 5.684], [1.023, 4.974, 6.295], [5.766, 0.5, 6.884], [7.576, 7.683, 15.049], [6.004, 7.575, 12.913], [5.43, 6.338, 5.76], [4.28, 2.982, 5.481], [8.712, 5.953, 11.302], [6.027, 9.98, 8.135], [9.657, 0.68, 7.815], [9.716, 4.857, 9.197], [5.428, 6.012, 7.375], [2.886, 7.628, 7.611], [1.308, 4.886, 7.897], [5.716, 0.057, 14.968], [1.403, 6.212, 10.12], [9.919, 5.189, 6.104], [6.784, 0.065, 9.435], [7.311, 5.265, 16.121], [6.574, 5.019, 8.011], [10.076, 2.051, 8.609], [5.82, 3.424, 5.688], [1.42, 3.258, 9.884], [8.181, 9.911, 10.035], [2.409, 9.651, 16.199], [8.352, 6.312, 15.506], [6.456, 7.503, 5.33], [3.865, 4.423, 9.5], [0.09, 8.045, 11.294], [7.07, 8.876, 7.544], [9.219, 6.798, 16.836], [8.546, 4.678, 10.276], [7.042, 4.649, 9.588], [7.162, 8.381, 13.625], [3.022, 9.267, 14.703], [9.013, 7.556, 11.402], [3.097, 2.569, 7.72], [2.08, 8.963, 5.524], [1.762, 10.338, 6.355], [2.645, 7.499, 6.006], [8.332, 1.097, 7.004], [2.472, 10.2, 7.799], [7.482, 9.965, 5.184], [10.321, 6.966, 8.054], [2.445, 8.636, 9.979], [4.007, 6.961, 5.316], [0.46, 5.799, 8.947], [1.706, 9.523, 13.799], [2.395, 1.121, 5.6], [9.354, 10.055, 8.916], [9.135, 3.248, 10.849], [0.201, 0.15, 6.684], [9.241, 6.435, 6.933], [7.943, 5.784, 7.624], [10.501, 2.434, 10.161], [3.154, 8.936, 8.532], [8.619, 8.232, 12.833], [2.688, 3.615, 8.945], [5.884, 4.93, 5.032], [5.73, 3.962, 21.73], [5.732, 7.463, 21.723], [8.258, 0.469, 21.924], [0.409, 7.493, 19.608], [8.255, 7.467, 21.921], [4.474, 0.463, 23.307], [5.683, 0.6, 19.607], [9.723, 3.965, 23.319], [3.004, 7.46, 21.914], [9.742, 9.178, 19.34], [6.965, 5.643, 20.088], [0.483, 0.476, 21.726], [1.69, 3.859, 18.106], [10.016, 9.418, 15.618], [4.475, 3.961, 23.313], [8.24, 2.273, 18.212], [2.9, 2.131, 18.282], [5.763, 2.215, 23.687], [4.482, 5.576, 19.479], [0.479, 3.963, 21.736], [9.724, 7.466, 23.308], [6.094, 3.47, 16.103], [8.099, 5.618, 18.282], [3.324, 2.209, 23.742], [1.82, 9.128, 20.057], [9.526, 4.025, 17.956], [0.515, 9.218, 23.67], [2.12, 2.019, 16.295], [1.892, 9.214, 22.203], [0.481, 7.462, 21.726], [3.008, 0.466, 21.917], [3.325, 9.211, 23.728], [1.608, 5.738, 20.058], [0.14, 0.52, 19.627], [5.486, 3.887, 19.647], [6.87, 9.992, 13.846], [8.574, 5.721, 23.741], [9.727, 0.467, 23.311], [5.734, 0.473, 21.728], [1.888, 2.213, 22.216], [4.19, 7.874, 18.383], [5.763, 9.214, 23.675], [6.918, 2.266, 20.101], [7.14, 5.715, 22.212], [0.366, 4.041, 19.599], [8.255, 3.966, 21.933], [4.261, 10.193, 14.25], [3.325, 5.716, 23.739], [5.68, 7.321, 19.599], [7.142, 9.218, 22.211], [9.61, 2.243, 19.807], [6.984, 7.299, 18.121], [0.668, 0.462, 16.22], [4.328, 2.287, 19.836], [4.472, 7.46, 23.302], [1.887, 5.71, 22.215], [8.576, 9.216, 23.739], [2.793, 9.216, 18.222], [0.514, 5.718, 23.687], [7.139, 2.217, 22.218], [1.639, 2.207, 20.041], [9.702, 0.898, 17.589], [6.419, 9.226, 20.049], [7.019, 0.684, 18.158], [1.437, 7.593, 17.817], [5.99, 9.689, 16.246], [6.868, 3.924, 18.15], [1.691, 5.355, 15.635], [8.576, 2.216, 23.746], [5.763, 5.714, 23.679], [0.515, 2.213, 23.69], [3.004, 3.962, 21.93], [4.08, 0.267, 18.411], [10.229, 0.073, 12.961], [4.271, 6.196, 13.4], [10.531, 1.589, 14.68], [5.015, 4.48, 14.756], [3.073, 5.69, 17.59], [5.647, 1.683, 15.06], [2.443, 7.15, 12.281], [8.062, 9.256, 17.217], [0.74, 7.385, 15.235], [10.589, 3.73, 15.812], [6.552, 1.705, 11.862], [3.276, 2.501, 14.158], [9.628, 5.939, 19.562], [9.486, 5.736, 14.53], [4.46, 3.44, 17.501], [3.346, 7.691, 14.91], [1.542, 0.436, 18.194]]}, "run_times": ["melt and quench of 2 cells with the learned potential PET-MAD, 64 runs (162 atoms): 4,202 to 8,250 s each on 4 vCPUs (AMD EPYC).", "r²SCAN relaxation, 127 runs (162 atoms): 141 to 1,299 s each on 16 vCPUs (AMD EPYC, Intel Xeon).", "HSE06 single point, 4 runs (162 atoms): 503 to 770 s each on 16 vCPUs (AMD EPYC, Intel Xeon)."]}